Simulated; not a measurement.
{"formula": "BiCuO2", "space_group": "P2_1/m", "property": "point defect", "of": {"defect": "interstitial O"}, "method": {"name": "HSE06 supercell at one k-point, with the atoms held where r²SCAN+rVV10 left them after a search in PBEsol, and corrected for its size", "program": "VASP 6.6.1, with our DFT code for the band gap and the permittivities, and pydefect 0.10.1 for the correction"}, "notes": ["Charges from 0 to −2 were calculated, in a supercell of 64 atoms whose images lie 9.7 Å apart. There, at one mean-value k-point, away from Γ, VASP relaxed eleven defect structures with PBEsol, and then, with r²SCAN+rVV10, the best at each charge that the defect held. A relaxation stops, often at its first step in the second functional, once it is predicted to gain under 4 meV more in the first or 8 meV in the second, and that gain is counted. One that runs out of steps may have up to 50 meV left. The size correction (after Kumagai and Oba) uses a static permittivity of 7 to 37 by axis.", "Each charge's spin was chosen at a k-point that splits degenerate levels, and in PBEsol unless another came close there, so a higher one may be the true one. Only its likeliest places were calculated, so a lower one may have been missed. Only the nearest neighbours are listed, so longer bonds may be left out.", "The remaining notes are on the crystal's structure and ground state.", "r²SCAN binds monovalent Cu in oxides too weakly against divalent Cu and the metal, by about 0.1 eV for each Cu atom in our test against measurement. So it makes Cu₂O unstable against CuO and Cu, though the real one is stable.", "r²SCAN+rVV10 puts Cu's and Ag's filled d levels too high, so such a compound's gap is typically 0.8 to 1.5 eV too narrow, and can close."], "caution": "The crystal's structure or ground state is in some doubt; see the notes after the results.", "structure": {"cell": {"a": 6.019, "b": 3.559, "c": 6.624, "beta": 117.71}, "sites": [["Bi", "2e", 0.0864, 0.25, 0.2723], ["Cu", "2e", 0.4667, 0.25, 0.8393], ["O", "2e", 0.1248, 0.25, 0.6964], ["O", "2e", 0.7994, 0.25, 0.9205]], "relaxed_in": "r²SCAN+rVV10", "starting_structure": "a calculated one from the Materials Project"}, "values": {"host_band_gap_eV": 1.83, "stable_charges": [0, -1, -2], "further_charges_may_be_stable": true, "transition_levels": [{"charges": "0/-1", "above_valence_band_eV": 0.8, "below_conduction_band_eV": 1.03}, {"charges": "-1/-2", "above_valence_band_eV": 1.4, "below_conduction_band_eV": 0.43}]}, "ground_state": {"method": "r²SCAN+rVV10", "program": "our DFT code", "energy_above_hull_meV_per_atom": 63, "magnetic_order": "none"}, "notes_on_the_results": {"notes": ["VASP then ran HSE06 on four of the defect's structures and on the perfect cell, with the atoms held. Those are the states that were stable in r²SCAN or might become so, and the hybrid hasn't tested any other charge. The valence-band top is the perfect cell's highest level, moved by r²SCAN's step from its k-point to the true top, and the gap of 1.8 eV is HSE06's by our DFT code. These values leave out spin–orbit coupling, which narrows the ground state's gap by 0.07 eV.", "As the Fermi level rises through the gap, the defect's charge goes from 0 to −1, then −2. (0/−1) lies 0.80 eV above the valence-band top and 1.03 eV below the conduction-band bottom. (−1/−2) lies 1.40 eV above the valence-band top and 0.43 eV below the conduction-band bottom. No positive state was found to be stable in the gap.", "Counting from the valence-band top, the study from r²SCAN+rVV10's energies, in the same gap, has (0/−1) at 1.01 eV; (−1/−2) at 1.15 eV.", "At a charge of −2, it has 3 Bi at 2.34 to 2.55 Å, 3 Cu at 2.47 to 2.82 Å and 1 O at 2.74 Å. At a charge of −1, with one unpaired electron and 55% of the atoms' spin on one Cu, it has 1 Cu at 1.97 Å and 2 Bi at 2.35 Å. At a charge of 0, with two unpaired electrons and 75% of the atoms' spin on two Cu and one O, it has 2 Cu at 1.98 Å and 1 Bi at 2.51 Å.", "No run was made at a positive charge, since the search stops where PBEsol shows no level of the defect's own for more holes, so such a state isn't ruled out.", "The remaining notes are on the crystal's structure and ground state.", "Learned potentials relaxed some other structures of this formula and put them higher, and DFT didn't calculate them, so one may still be lower."], "on_the_method": {"known_error": "This sort of defect wasn't checked systematically, but donors' levels deeper than 0.1 eV were 0.3 eV from measured ones on average, and anion vacancies' 0.5 eV."}}, "run_times": {"this_property": ["Our DFT code, r²SCAN single point, 2 runs (8 atoms): 7 s (80 k-points) and 12 s (288 k-points) on 4 vCPUs (AMD EPYC).", "Our DFT code, r²SCAN single point with band energies, 3 runs (8 atoms, 80 k-points): from 9 s (bands at 42 k-points) to 17 s (bands at 153 k-points) on 4 vCPUs (AMD EPYC), summing to 35 s.", "Our DFT code, HSE06 single point with band energies (8 atoms, 128 k-points, bands at 2 k-points): 60 s on 16 vCPUs (AMD EPYC).", "Our DFT code, r²SCAN single point with band energies (8 atoms, 150 k-points, bands at 4 k-points): 9 s on 4 vCPUs (AMD EPYC).", "Our DFT code, r²SCAN DFPT Γ-point phonons, permittivity and Born charges with their ground state (8 atoms, 180 k-points, further k-points of its own for the field's response): 44 s on 16 vCPUs (AMD EPYC).", "pydefect, finite-size charge corrections, 18 runs: 2 to 10 s each on 4 vCPUs, summing to 61 s.", "Its runs, timed or not, include those on the perfect crystal, and the semilocal search for the defect's structures."]}}